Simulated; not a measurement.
{"material": "amorphous As₃₉Si₈Ge₆Se₄₇", "family": "chalcogenide glasses", "design": {"Ge": 6, "As": 39, "Sb": 0, "Si": 8, "Ga": 0, "chalcogens": {"Se": 100}}, "nominal_atomic_percent": {"As": 39, "Si": 8, "Ge": 6, "Se": 47.0}, "method": "A learned potential (a NEP fitted to r²SCAN-D3) cooled 16 melts of about 400 atoms from 1400 K at 0.5 K/ps in LAMMPS. The melts were cooled under 0.1 GPa, which was then released. The densities and neighbours are the potential's, at 300 K, over the 16 that stayed amorphous. The mean coordination counts an atom's neighbours, which lie within 1.18 times the sum of the covalent radii. The neighbours are counted in the same way. The rest are means over small cells, which the potential quenched faster. r²SCAN-D3 in the DFT code relaxed the atoms without spin, in a cell whose volume the potential had set, and HSE06 was run on the result. A gap lies between a cell's highest filled and lowest empty levels at Γ. The gap without tail states leaves about four orbitals per hundred atoms out of each band. The formation energy is from the elements' crystals, with no correction. The quench is many orders of magnitude faster than any real melt's, and the glass has no hydrogen or pores, so a deposited film may be denser or lighter. This composition may crystallise or unmix when it is really melted. In tests r²SCAN-D3 lowered the potential's resting cells by 20 to 75 meV/atom, so the potential's structures are approximate.", "check_against_measurements": {"summary": "This method's density was compared with 44 bulk chalcogenide glasses. It was 5% low on average and 12% low at worst, and a change between any two was off by 4.4% (root mean square). Between like glasses of one series it did no better than keeping the volume of an atom constant. The error follows the composition, for a reason that is unchecked. Ge–As–Se glasses with at most 25% Ge and at least 60% Se were 6 to 10% too light and GeS₂ 12%, while selenides with 33 to 40% Ge were within 2%, glasses with Ga within about 3%, and tellurides 0 to 5% too light. The number density is the same quantity over the known mean mass, so it has the same errors. No deposited film was compared, and nor was any gap, formation energy or coordination number.", "properties": {"density": {"bar": "met", "least_change_taken_as_resolved": "13%"}, "number density": {"bar": "met", "least_change_taken_as_resolved": "13%"}}}, "density_g_per_cm3": {"mean": 4.027, "standard_error": 0.014}, "atoms_per_nm3": {"mean": 33.249, "standard_error": 0.113}, "mean_coordination": {"mean": 2.679, "standard_error": 0.002}, "formation_energy_ev_per_atom": {"mean": -0.104, "standard_error": 0.003}, "r2scan_gap_ev": {"mean": 0.766, "standard_error": 0.171}, "r2scan_gap_without_tail_states_ev": {"mean": 1.71, "standard_error": 0.037}, "hse06_gap_ev": {"mean": 1.088, "standard_error": 0.21}, "hse06_gap_without_tail_states_ev": {"mean": 2.192, "standard_error": 0.046}, "each_glass_density_g_per_cm3": [3.941, 4.062, 3.957, 4.085, 4.052, 3.949, 4.02, 4.1, 3.996, 4.083, 4.021, 3.951, 4.029, 4.032, 4.091, 4.064], "neighbours": {"As": {"As": {"number": 1.73, "distance_angstrom": 2.51}, "Ge": {"number": 0.117, "distance_angstrom": 2.485}, "Si": {"number": 0.031, "distance_angstrom": 2.4}, "Se": {"number": 1.143, "distance_angstrom": 2.433}}, "Ge": {"As": {"number": 0.758, "distance_angstrom": 2.485}, "Ge": {"number": 0.016, "distance_angstrom": 2.449}, "Si": {"number": 0.003, "distance_angstrom": 2.365}, "Se": {"number": 3.164, "distance_angstrom": 2.398}}, "Si": {"As": {"number": 0.15, "distance_angstrom": 2.4}, "Ge": {"number": 0.002, "distance_angstrom": 2.365}, "Se": {"number": 3.848, "distance_angstrom": 2.295}}, "Se": {"As": {"number": 0.948, "distance_angstrom": 2.433}, "Ge": {"number": 0.404, "distance_angstrom": 2.398}, "Si": {"number": 0.655, "distance_angstrom": 2.295}, "Se": {"number": 0.003, "distance_angstrom": 2.333}}}, "small_cells": {"asked": 6, "relaxed": 6, "with_hse06": 6, "whose_relaxation_ended_early": 0, "with_crystalline_order": 0}, "run_times": ["a learned potential's quench at 0.5 K/ps in LAMMPS, 4 melts to a run, 4 runs (400 atoms): 4,734 to 7,288 s each on 4 vCPUs (AMD EPYC, Intel Xeon).", "a learned potential's quench of 6 small cells in LAMMPS (81 atoms): 281 s on 4 vCPUs (AMD EPYC).", "r²SCAN-D3 relaxation, 6 runs (81 to 83 atoms): 170 to 604 s each on 16 vCPUs (Intel Xeon).", "r²SCAN-D3 single point, 6 runs (81 to 83 atoms): 12 to 22 s each on 16 vCPUs (Intel Xeon).", "HSE06 single point, 6 runs (81 to 83 atoms): 29 to 70 s each on 16 vCPUs (AMD EPYC, Intel Xeon)."]}